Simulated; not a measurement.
{"formula": "Sr2GaGeSe5", "space_group": "Cmc2_1", "property": "orbital make-up of the electronic states", "method": {"name": "r²SCAN+rVV10, with Löwdin's projections of the states", "program": "our DFT code", "known_error": "In our tests on 61 crystals, our DFT code and VASP agreed within 0.05 eV on a centre and 1 point on a share nine times in ten, but another choice of orbitals often changes a share by 10 to 60% of itself, and typically moves a centre by 0.1 eV, or by 0.3 for an early metal's d and 0.7 for a metal's p."}, "notes": ["Our DFT code projects the states on free atoms' orbitals, made orthogonal by Löwdin's method, and our own script averages over energy, so counts and shares are approximate."], "caution": "The crystal's structure or ground state is in some doubt; see the notes after the results.", "values": {"filled_shells": null, "shares_at_the_fermi_level_percent": null}, "structure": {"cell": {"a": 3.999, "b": 18.629, "c": 12.335}, "sites": [["Sr", "4a", 0, 0.1113, 0], ["Sr", "4a", 0, 0.1235, 0.3791], ["Ga", "4a", 0, 0.4339, 0.2341], ["Ge", "4a", 0, 0.2251, 0.6567], ["Se", "4a", 0, 0.0453, 0.6253], ["Se", "4a", 0, 0.2786, 0.0136], ["Se", "4a", 0, 0.3106, 0.305], ["Se", "4a", 0, 0.3546, 0.6861], ["Se", "4a", 0, 0.4978, 0.4001]], "relaxed_in": "r²SCAN+rVV10", "starting_structure": "a calculated one from the Alexandria database"}, "ground_state": {"method": "r²SCAN+rVV10", "program": "our DFT code", "energy_above_hull_meV_per_atom": 79, "magnetic_order": "ferromagnetic", "kind_of_order_is_decided_in_this_method": false}, "notes_on_the_results": {"notes": ["A run for this analysis departs from the ground state's: a moment differs by 0.24 μB. So one of the two isn't converged, or they are in different states. For that reason its figures, which follow, don't count as the crystal's values. Filled states per atom, of the shells that this analysis covers, with their centre, and in brackets their mean energies around the 10% and the 90% mark: Ga 4s, 1.0 electrons at −7.47 eV (−13.52 to −4.65); Ga 4p, 1.8 electrons at −6.02 eV (−12.98 to −2.04); Ge 4s, 1.7 electrons at −7.50 eV (−12.51 to −0.62); Ge 4p, 2.0 electrons at −4.76 eV (−12.87 to −2.00); Se 4p, 4.8 electrons at −2.47 eV (−4.97 to −1.11). Energies are from the Fermi level, and states are counted down to −17 eV. A shell may have gaps between its marks, and a little weight in a distant band can pull either one far out.", "A run for this analysis departs from the ground state's: a moment differs by 0.24 μB. So one of the two isn't converged, or they are in different states. For that reason its figures, which follow, don't count as the crystal's values. States at the Fermi level, per eV and per atom of each element: Sr 4d 0.085, Ga 4s 0.033, Ga 4p 0.041, Ge 4s 0.689, Ge 4p 0.166 and Se 4p 0.375. So the states there are 6% Sr 4d, 1% Ga 4s, 1% Ga 4p, 22% Ge 4s, 5% Ge 4p, 61% Se 4p and 4% in other orbitals. The d shell of Sr is wide enough to take in part of its neighbours' states, so its share can be too high. All the states, of both spins, per eV and atom: 0.344 at the Fermi level. Below it they average 0.307 over 0.3 eV and 0.469 over 1.5 eV, and above it 0.249 and 0.074. Within 1.5 eV of the Fermi level, and averaged over about 0.1 eV, that density is highest (1.15) at −1.35 eV. Unaveraged, it is under 0.002, as in a gap or a very light band, from about +0.68 to +1.38 eV.", "The remaining notes are on the crystal's structure and ground state.", "The magnetic order is undecided, since the lowest states are too close to rank with confidence. DFT often gives a metal weak moments that the real one lacks, so this one's may not be real."]}, "run_times": {"this_property": ["Our DFT code, r²SCAN+rVV10 single point with density of states, 6 runs (18 atoms, 1,734-point k-mesh for the density of states, spin-polarised): from 7.8 min (243 k-points) to 27 min (980 k-points) on 16 vCPUs (AMD EPYC), summing to 1.9 h.", "Of these, the runs added for the analysis of the shells (methods run: r²SCAN+rVV10) used 16 vCPU-hours.", "Of these, the runs added for the analysis of the Fermi level (methods run: r²SCAN+rVV10) used 15 vCPU-hours.", "A calculation may also rest on runs that weren't added for it."]}}